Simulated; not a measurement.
{"formula": "Ag2HgSnTe2S2", "space_group": "Fmm2", "property": "dielectric response", "method": {"name": "r²SCAN perturbation theory for the field, and r²SCAN+rVV10 finite displacements for the vibrations, at 0 K", "program": "dft", "known_error": "In our tests against measurements, in r²SCAN, electronic permittivities were typically 5% off (81 crystals)."}, "notes": ["HSE06, or a U, can also open a gap in a crystal that is really a metal, and an insulator's response then doesn't apply to it.", "The remaining notes are on the crystal's structure and ground state.", "The ground state's two gaps alone don't show whether spin–orbit coupling has inverted the bands.", "r²SCAN+rVV10 puts Cu's and Ag's filled d levels too high, so such a compound's gap is typically 0.6 to 1.1 eV too narrow, and can close."], "values": {"static_permittivity": null, "electronic_permittivity": null, "ionic_permittivity": null, "refractive_index": null, "principal_refractive_indices": null, "birefringence": null, "reflectance_below_the_gap": null, "electronic_polarisability_Å3_per_formula_unit": null, "static_permittivity_tensor": null, "electronic_permittivity_tensor": null, "born_charges_e": null, "infrared_active_frequencies_cm-1": null, "permittivity_that_each_adds": null, "other_optical_frequencies_cm-1": null, "highest_polar_longitudinal_frequency_cm-1": null}, "structure": {"cell": {"a": 8.416, "b": 8.862, "c": 12.253}, "sites": [["Ag", "8b", 0.25, 0.25, 0], ["Hg", "4a", 0, 0, 0.2178], ["Sn", "4a", 0, 0, 0.7135], ["Te", "8c", 0, 0.2448, 0.8508], ["S", "8d", 0.2366, 0, 0.5963]], "relaxed_in": "r²SCAN+rVV10", "starting_structure": "a calculated one from the Open Quantum Materials Database"}, "ground_state": {"method": "r²SCAN+rVV10", "program": "dft", "energy_above_hull_meV_per_atom": 80, "magnetic_order": "none"}, "notes_on_the_results": {"notes": ["No permittivity is given. In r²SCAN+rVV10 the crystal has no gap, so it screens a steady field completely.", "The crystal has no gap in r²SCAN+rVV10, and a separate run found one of 0.31 eV in HSE06. Band gap in HSE06, with spin–orbit coupling: 0.26 eV, against 0.31 eV without it."]}}